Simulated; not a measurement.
{"formula": "AgTiF5", "space_group": "Immm", "property": "electric field gradients and quadrupole couplings", "method": {"name": "r²SCAN", "program": "dft", "known_error": "In our tests on 74 crystals, 83 quadrupole couplings of various elements lay typically 10% from the measured ones, and within 25% four times in five, though small ones can be far off."}, "notes": ["The gradients are for atoms at rest. Vzz is the tensor's principal value of largest size. A coupling is the size of eQVzz/h, for the isotope's tabulated quadrupole moment Q (Stone, IAEA, INDC(NDS)-0833, 2021). A site's number counts its element's sites in the structure's order.", "The remaining notes are on the crystal's structure and ground state.", "r²SCAN puts Cu's and Ag's filled d levels too high, so such a compound's gap is typically 1 to 2 eV too narrow, and can close."], "structure": {"cell": {"a": 3.897, "b": 6.775, "c": 8.36}, "sites": [["Ag", "2a", 0, 0, 0], ["Ti", "2c", 0.5, 0.5, 0], ["F", "2d", 0.5, 0, 0.5], ["F", "4h", 0, 0.274, 0.5], ["F", "4i", 0, 0, 0.281]], "relaxed_in": "r²SCAN", "starting_structure": "a calculated one from the Alexandria database"}, "values": {"sites": {"Ag": {"Vzz_1e21_V_per_m2": 4.69, "asymmetry": 0.68}, "Ti": {"Vzz_1e21_V_per_m2": 8.12, "asymmetry": 0.3, "Vzz_axis": "along a (towards a neighbouring F)", "isotope": "49Ti", "quadrupole_coupling_size_MHz": 48.5, "highest_NQR_line_MHz": 10.3}, "F1": {"Vzz_1e21_V_per_m2": 10.4, "asymmetry": 0.15}, "F2": {"Vzz_1e21_V_per_m2": -5.99, "asymmetry": 0.46}, "F3": {"Vzz_1e21_V_per_m2": 6.32, "asymmetry": 0.39}}}, "ground_state": {"method": "r²SCAN", "program": "dft", "energy_above_hull_meV_per_atom": 5, "magnetic_order": "none"}, "run_times": {"this_property": ["r²SCAN single point with electric field gradients (7 atoms, 360 k-points): 8 s on 4 vCPUs (AMD EPYC)."]}}